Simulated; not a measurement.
{"formula": "Hf3SiO8", "space_group": "P-43m", "property": "surface energy and band edges", "of": {"face": "(1 1 0)", "terminations": ["HfSiO4, with 2 O at 1.37 Å beneath it as cut", "2 O, with 2 Hf at 0.39 Å beneath it as cut"]}, "method": {"name": "r²SCAN on a slab, with HSE06 for the band edges that are marked so", "program": "dft", "known_error": "In our tests on ten faces, ionisation energies were on average 0.4 eV off in HSE06 and 0.8 in r²SCAN, and up to 1.1 and 1.7 too low (MgO), and seven faces' affinities 0.3 and 0.4 eV off on average, and up to 0.9 and 1.2; the surface energy is untested."}, "notes": ["The band edges are the crystal's own, and leave out the face's states in the gap, which either side may hold.", "The cut breaks 17.0 Hf–O (2.06 to 2.37 Å) and 2.8 Si–O (1.67 Å) bonds per nm², for the two new faces together.", "The slab's two sides differ, so its energy and stress are their means, and any pair of numbers is in the order of the terminations.", "The slab is bare and stoichiometric. A learned potential (PET-OMat) chose its cut and starting positions, from which r²SCAN relaxed it, with its middle held. A reconstruction may have been missed.", "The values leave out spin–orbit coupling.", "The remaining notes are on the crystal's structure and ground state.", "The gap in r²SCAN is typically 20 to 30% too narrow, by our tests."], "caution": "Some of these results are doubtful; see the notes after them.", "values": {"mean_surface_energy_J_per_m2": 1.72, "ionisation_energy_eV": [7.06, 7.1], "electron_affinity_eV": [2.25, 2.29], "ionisation_energy_hse06_eV": [7.84, 7.86], "electron_affinity_hse06_eV": [1.81, 1.82], "filled_surface_states_above_valence_top_eV": 0.89, "mean_tensile_surface_stress_averaged_over_directions_N_per_m": 0.4, "outer_atoms_move_out_from_slab_middle_A": [{"Si": -0.65, "O": {"least": -0.1, "greatest": 0.02}, "Hf": -0.22}, {"O": {"least": -0.07, "greatest": 0.4}}]}, "structure": {"cell": {"a": 4.998}, "sites": [["Hf", "3c", 0, 0.5, 0.5], ["Si", "1a", 0, 0, 0], ["O", "4e", 0.193, 0.193, 0.193], ["O", "4e", 0.6957, 0.6957, 0.6957]], "relaxed_in": "r²SCAN", "starting_structure": "a calculated one from the Alexandria database", "slab": {"atoms": 60, "thickness_A": 17.7, "surface_cell": {"a": 5.0, "b": 7.07, "gamma": 90.0}}}, "ground_state": {"method": "r²SCAN", "program": "dft", "energy_above_hull_meV_per_atom": 69, "magnetic_order": "none"}, "notes_on_the_results": {"notes": ["Relaxing forms new Si–O bonds of 1.71 Å in place of severed ones.", "The surface stress isn't converged with thickness: a thinner slab gives 1.3 N/m."]}, "run_times": {"this_property": ["The learned potential PET-OMat, first guess at the structure, which DFT may not use (12 atoms): 15 s on 4 vCPUs (Intel Xeon).", "The learned potential PET-OMat, screening and relaxations of candidate slabs, 3 runs (at most 128 atoms): from 2.4 min (1 face) to 5.8 min (9 faces) on 16 vCPUs, summing to 12 min.", "r²SCAN single point, 6 runs (cell with vacuum): from 19 s (72 atoms, 9 k-points) to 30 s (60 atoms, 25 k-points) on 16 vCPUs (AMD EPYC), summing to 2.3 min.", "r²SCAN single point, 6 runs: from 11 s (48 atoms, 4 k-points, cell with vacuum) to 45 s (36 atoms, 15 k-points, cell with vacuum) on 4 vCPUs (AMD EPYC), summing to 2.9 min.", "r²SCAN single point, 3 runs: from 5 s (12 atoms, 5×5×5 k-mesh) to 43 s (48 atoms, 9 k-points, cell with vacuum) on 4 vCPUs, summing to 64 s.", "r²SCAN relaxation in a fixed cell (48 atoms, 9 k-points, cell with vacuum, 6 steps): 69 s on 4 vCPUs (Intel Xeon 6975P-C).", "r²SCAN relaxation in a fixed cell, 5 runs (cell with vacuum): from 20 s (36 atoms, 16 k-points, 5 steps) to 63 s (60 atoms, 12 k-points, 9 steps) on 16 vCPUs (AMD EPYC), summing to 3.5 min.", "r²SCAN single point with band energies, 3 runs (cell with vacuum): from 31 s (72 atoms, 9 k-points, bands at 7 k-points) to 62 s (60 atoms, 15 k-points, bands at 22 k-points) on 16 vCPUs (AMD EPYC), summing to 2.4 min.", "r²SCAN single point with band energies (12 atoms, 54 k-points, bands at 1 k-point): 5 s on 4 vCPUs (AMD EPYC).", "HSE06 single point with band energies (12 atoms, 54 k-points, bands at 1 k-point): 9 s on 16 vCPUs (AMD EPYC).", "HSE06 single point, 3 runs (cell with vacuum): from 30 s (48 atoms, 4 k-points) to 54 s (36 atoms, 6 k-points) on 16 vCPUs (AMD EPYC), summing to 2.1 min.", "Together these used 6.4 vCPU-hours.", "These runs were for 3 cuts of its faces together."]}}